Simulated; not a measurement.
{"formula": "SnV6O12", "space_group": "R-3", "property": "electric field gradients and quadrupole couplings", "method": {"name": "r²SCAN+U (U = 1 eV on V)", "program": "dft", "known_error": "In our tests on 74 crystals, none a known magnet or with a U, 83 quadrupole couplings lay typically 10% from the measured ones, but small ones can be far off, and in four salts with nearly degenerate d orbitals Fe's Mössbauer splittings were mostly 1.6 to 3 times too large."}, "notes": ["The gradients are for atoms at rest. Vzz is the tensor's principal value of largest size. A coupling is the size of eQVzz/h, for the isotope's tabulated quadrupole moment Q (Stone, IAEA, INDC(NDS)-0833, 2021). A site's number counts its element's sites in the structure's order.", "Spin–orbit coupling is left out, which can move the gradients at and beside Sn. In our tests it moved some heavy elements' by next to nothing, and Bi's in Bi₂Se₃ by over half.", "The gradients are those of the magnetic state, whose order, uneven filling of the orbitals or slight distortion can give a site a gradient or an asymmetry that the structure's symmetry forbids. Where it makes a site's atoms differ, the largest is given. An NQR line leaves out the hyperfine field of that order, which would split it.", "The remaining notes are on the crystal's structure and ground state.", "r²SCAN+U can choose the wrong magnetic order, or give one to a crystal that really has none."], "caution": "Some of these results are doubtful; see the notes after them.", "structure": {"cell": {"a": 8.962, "c": 8.237}, "sites": [["Sn", "3a", 0, 0, 0], ["V", "18f", 0.0355, 0.7863, 0.6434], ["O", "18f", 0.0208, 0.8136, 0.8786], ["O", "18f", 0.0293, 0.8186, 0.3866]], "relaxed_in": "r²SCAN+U (U = 1 eV on V)", "starting_structure": "a calculated one from the Alexandria database"}, "values": {"sites": {"Sn": {"Vzz_1e21_V_per_m2": 8.76, "asymmetry": 0.0}, "V": {"Vzz_1e21_V_per_m2": -5.58, "asymmetry": 0.21, "Vzz_axis": "at 26° to its shortest bond (to O)", "isotope": "51V", "quadrupole_coupling_size_MHz": 7.02, "highest_NQR_line_MHz": 1.5}, "O1": {"Vzz_1e21_V_per_m2": -4.63, "asymmetry": 0.87, "isotope": "17O", "quadrupole_coupling_size_MHz": 2.86, "highest_NQR_line_MHz": 0.774}, "O2": {"Vzz_1e21_V_per_m2": -2.67, "asymmetry": 0.54, "isotope": "17O", "quadrupole_coupling_size_MHz": 1.65, "highest_NQR_line_MHz": 0.471}}}, "ground_state": {"method": "r²SCAN+U", "program": "dft", "energy_above_hull_meV_per_atom": 61, "magnetic_order": "ferromagnetic", "kind_of_order_is_decided_in_this_method": false}, "notes_on_the_results": {"notes": ["By Löwdin's projections, V's d orbitals hold 3.21 electrons, and dxy + dx²−y² − (dxz + dyz)/2 − dz² is −0.25, with z along the axis of Vzz. These counts move charge from anions to cations, so they compare only between sites with like neighbours, and to about 0.03 electron. A positive imbalance makes Vzz more positive, but uneven p orbitals, which aren't counted, often outweigh it.", "At Sn, O1 and O2, a coarser mesh of k-points may change the gradient by up to a quarter, or by 0.04 × 10²¹ V/m² where it is small.", "Where the asymmetry is near 1, Vzz's sign and axis say little.", "The remaining notes are on the crystal's structure and ground state.", "The search of magnetic orders also led to another form, with space group R-3 and 10.14 Å³ per atom, which is 5 meV per atom lower.", "The magnetic order is undecided, since the lowest states are too close to rank with confidence.", "The electrons with a U may settle in several states, and this is the lowest that a search found in this cell.", "The crystal comes out as a metal with its U, which suits insulators: a U favours moments, and an order of charges or orbitals that would open a gap can be missed."]}, "run_times": {"this_property": ["r²SCAN+U single point with electric field gradients, 2 runs (19 atoms, spin-polarised): 41 s (540 k-points) and 79 s (1,152 k-points) on 16 vCPUs (AMD EPYC).", "r²SCAN+U single point (19 atoms, 800 k-points, spin-polarised): 72 s on 16 vCPUs (AMD EPYC).", "Together these used 51 vCPU-minutes."]}}